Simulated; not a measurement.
{"formula": "KHoBeF6", "space_group": "P2_1/m", "property": "large polarons", "method": {"name": "r²SCAN, by Fröhlich's model and Feynman's solution of it, from the band masses, the Born charges and the vibrations at Γ", "program": "our DFT code", "known_error": "In our tests on six simple semiconductors and halides, the electrons' coupling lay within 20% of the value that follows from measurements in five (listed by Devreese, arXiv:cond-mat/0004497) and was half of it in CuCl (whose measured phonon we took from memory), and holes, edges of d or f bands and compounds of Pb, Bi or Po weren't tested; none of those tests used our PAW files with 4f in the core."}, "notes": ["With 4f held in the core, the band edges are those of the other electrons, and the real crystal may have a 4f level between them.", "Masses are in electron masses, at the polar phonons' energy from each band edge, and α is the Fröhlich coupling. The model leaves out short-range forces, which can trap a carrier whatever its α.", "Here k is in the reciprocal vectors of the cell that is given.", "The remaining notes are on the crystal's structure and ground state.", "Ho is calculated as trivalent, with its 4f electrons held in the core, so their moment and levels are left out. Its PAW file is pslibrary's, regenerated with an added f projector that was set by agreement with VASP.", "The gap in r²SCAN is usually too narrow, but the 4f levels that are left out, above all Pr's and Tb's, can really lie inside a wide gap, and make the real one narrower still."], "structure": {"cell": {"a": 6.29, "b": 5.781, "c": 6.936, "beta": 112.89}, "sites": [["K", "2e", 0.0701, 0.25, 0.2078], ["Ho", "2e", 0.3867, 0.25, 0.8212], ["Be", "2e", 0.7668, 0.25, 0.5357], ["F", "2e", 0.5509, 0.25, 0.5856], ["F", "2e", 0.9878, 0.25, 0.7413], ["F", "4f", 0.2291, 0.5351, 0.5964], ["F", "4f", 0.3202, 0.5019, 0.0377]], "relaxed_in": "r²SCAN", "starting_structure": "a calculated one from the Materials Project"}, "values": {"electron_frohlich_coupling": 4.73, "electron_polaron_binding_meV": 235, "electron_polaron_mass_m_e": 2.2, "hole_frohlich_coupling": 14.5, "hole_polaron_binding_meV": null, "hole_polaron_mass_m_e": null, "mean_longitudinal_polar_phonon_meV": 46}, "ground_state": {"method": "r²SCAN", "program": "our DFT code", "energy_above_hull_meV_per_atom": 0, "magnetic_order_without_4f_moments": "none"}, "notes_on_the_results": {"notes": ["ε∞ is 2.13 and ε₀ is 7.05, and 1/ε∞ − 1/ε₀, as a mean over directions, is 0.328. The longitudinal polar modes that screen most lie between 18 and 112 meV. One mean stands for them only roughly.", "Electrons, at Γ: the conductivity mass is 0.64, and α uses ⟨√m⟩² = 0.64. Summed over the polar modes, α is 4.73, and with a mean phonon of 46 meV the length √(ħ/2mω) is 11.3 Å. The polaron is bound by 235 meV, and its mass is 2.2.", "Holes, at the zone-boundary point k = (0.5, 0, −0.5): the conductivity mass is 5.6, and α uses ⟨√m⟩² = 6.0. Summed over the polar modes, α is 14.51, and with a mean phonon of 46 meV the length √(ħ/2mω) is 3.7 Å. The polaron is bound by 1170 meV, and its mass is 5700. By direction and band, the masses run from about 4.0 to 13 or more, so one mass stands for them only roughly. The polaron's binding and mass count as no value, since so strongly coupled a carrier may well trap itself and hop, which a large polaron's model doesn't describe."]}, "run_times": {"this_property": ["Our DFT code, r²SCAN DFPT Γ-point phonons, permittivity and Born charges with their ground state (18 atoms, 40 k-points): 3.2 min on 16 vCPUs (AMD EPYC).", "Our DFT code, r²SCAN single point with band energies, 2 runs (18 atoms, 40 k-points, bands at 105 k-points): 10 to 12 s each on 16 vCPUs (AMD EPYC).", "Together these used 57 vCPU-minutes."]}}